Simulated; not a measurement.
{"formula": "Co2AsP", "space_group": "Pmn2_1", "property": "orbital make-up of the electronic states", "method": {"name": "r²SCAN, with Löwdin's projections of the states", "program": "our DFT code", "known_error": "In our tests on 61 crystals, our DFT code and VASP agreed within 0.05 eV on a centre and 1 point on a share nine times in ten, but another choice of orbitals often changes a share by 10 to 60% of itself, and typically moves a centre by 0.1 eV, or by 0.3 for an early metal's d and 0.7 for a metal's p."}, "notes": ["Our DFT code projects the states on free atoms' orbitals, made orthogonal by Löwdin's method, and our own script averages over energy, so counts and shares are approximate.", "A shell's centre is the mean energy of the middle 80% of its filled states, over all its element's atoms, and its marks are the means around their 10% and 90% points. Its count includes its share of the bonds, so a formally empty shell has one too.", "Energies are from the Fermi level, and states are counted down to −12 eV, or −17 for As 4s, As 4p and P 3p. A shell may have gaps between its marks, so its centre is a mean and needn't be a level. Weight in a distant band can pull a mark far out, and the centre too.", "Densities of states are of both spins, and are converged to about 5%, except beside narrow peaks and in dips. Those at the Fermi level are averaged over about 0.1 eV, so beside a steep edge they take in its tail.", "The rest of the states lies in shells that aren't named, such as most elements' outer s, or in no orbital, as between the atoms. Most metals' empty p shells aren't projected on, so their neighbours' counts and shares take in part of that weight.", "The remaining notes are on the crystal's structure and ground state.", "r²SCAN puts the magnetic metals Cr, Fe and Co too low in energy beside many of their compounds, so one that has been made can seem unstable, most of all where that element is among its competing phases."], "caution": "The crystal's structure or ground state is in some doubt; see the notes after the results.", "structure": {"cell": {"a": 3.345, "b": 5.152, "c": 5.684}, "sites": [["Co", "2a", 0, 0.2386, 0], ["Co", "2a", 0, 0.7635, 0.0959], ["As", "2a", 0, 0.5524, 0.7151], ["P", "2a", 0, 0.0501, 0.3827]], "relaxed_in": "r²SCAN", "starting_structure": "a calculated one from the Open Quantum Materials Database"}, "values": {"filled_shells": {"Co 3d": {"electrons_per_atom": 8.0, "centre_eV": -2.45, "lower_mark_eV": -4.9, "upper_mark_eV": -1.0}, "As 4s": {"electrons_per_atom": 1.7, "centre_eV": -12.36, "lower_mark_eV": -14.5, "upper_mark_eV": -7.4}, "As 4p": {"electrons_per_atom": 3.5, "centre_eV": -5.07, "lower_mark_eV": -8.6, "upper_mark_eV": -2.3}, "P 3p": {"electrons_per_atom": 3.6, "centre_eV": -5.24, "lower_mark_eV": -8.3, "upper_mark_eV": -2.6}}, "states_at_the_fermi_level_per_eV_per_atom": 0.32, "mean_states_per_eV_per_atom_in_ranges_from_the_fermi_level": {"−1.5 to 0 eV": 0.82, "−0.3 to 0 eV": 0.33, "0 to 0.3 eV": 0.38, "0 to 1.5 eV": 0.55}, "shares_at_the_fermi_level_percent": {"Co 3d": 66, "As 4p": 14, "P 3p": 12, "As 4s": 3, "the rest": 6}, "states_at_the_fermi_level_per_eV_per_atom_of_its_element": {"Co 3d": 0.42, "As 4s": 0.038, "As 4p": 0.17, "P 3p": 0.15}}, "ground_state": {"method": "r²SCAN", "program": "our DFT code", "energy_above_hull_meV_per_atom": 76, "magnetic_order": "ferromagnetic"}, "notes_on_the_results": {"notes": ["Within 1.5 eV of the Fermi level the density of states, per eV and atom and averaged over about 0.1 eV, is highest (1.84) at −1.35 eV. It stays above half of that from −2.68 to −0.93 eV, which reaches beyond those 1.5 eV. Within 1.5 eV of the Fermi level it is lowest (0.32) at the Fermi level.", "The remaining notes are on the crystal's structure and ground state.", "DFT often gives a metal weak moments that the real one lacks, so this one's may not be real."]}, "run_times": {"this_property": ["Our DFT code, r²SCAN single point with density of states (8 atoms, 462 k-points, 3,120-point k-mesh for the density of states, spin-polarised): 67 s on 16 vCPUs (AMD EPYC)."]}}